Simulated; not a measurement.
{"property": "adsorption energy", "adsorbate": "tBuCOOH", "adsorbate_name": "pivalic acid", "adsorbate_formula": "C5H10O2", "surface": "bare Mo(110)", "series": ["Adsorption of the carboxylic acids, RCOOH, on bare Mo(110), changing the group R", "Adsorption of tBuCOOH on the close-packed faces of bare metals, changing the metal", "Adsorption of tBuCOOH on the metals, nitrides and oxides that meet in selective deposition, changing the surface"], "definition": "The energy of the slab with one adsorbate, less those of the relaxed clean slab and the free adsorbate, so that a negative one means binding. It has no zero-point, thermal or spin–orbit term.", "method": "Plane-wave PAW DFT, with a dipole correction and Gaussian smearing of 0.2 eV, extrapolated to none. r²SCAN+rVV10 relaxed the slabs at a cutoff of 570 eV with a Γ-centred 3×3 mesh. rev-vdW-DF2 and vdW-DF2 each relaxed the lowest structure and its references again, with no search of its own (so a looser form may be lower in it) and with the slab scaled to its own lattice, at 510 eV (570 for vdW-DF2). The free adsorbate is in a box, at Γ with 0.01 eV of smearing, relaxed from a conformer that the learned potential OrbMol chose. The DFT code's cutoffs are the middle of a smooth edge, and its single points have its search for lower electronic states. The slab's runs have no spin.", "slab": "The slab was cut from the bulk crystal, with 4 atomic layers. The lowest 2 are held at the bulk's places. Its cell has 64 Mo, and one adsorbate on one side, which is 0.89 per nm².", "search": "The learned potential PET-MAD with D3 and another learned potential proposed poses from 240 starts and 48 further moves. DFT took a few steps in 10 trials, and went on to relax 2. The search was for the whole molecule, and didn't look for its reactions, whose products may lie much lower. Starts were put in contact, so a barrier may lie between the gas and a structure here.", "known_errors": "Against 16 measured energies of NH₃ and small organic molecules on Cu, Ag, Au and Pt, r²SCAN+rVV10 failed our check. It missed them by 0.22 eV on average (31% of their mean), always binding too strongly, and changes between like cases by 0.22 eV (42%). The other methods' errors in the energies were 11% in rev-vdW-DF2, 34% in vdW-DF2 and 55% in RPBE (4 cases). Against the RPA on its own structures, on Cu, Ru, Mo and TiN, r²SCAN+rVV10 bound molecules more strongly by 0.42 eV on average (44%, in 38 cases), and atoms and radicals by 0.45 eV (12%, in 17). rev-vdW-DF2 did so by 21% and 13%. In 70 random cases, two searches that were at least as thorough as this one differed by over 0.05 eV in five (by up to 1.2 eV, or about 50%), and in a sixth only one of them found a minimum with the molecule whole. So a lower structure is missed in a few per cent or more. In 25 cases, 1.3 to 2 times the area moved the energy by 0.02 eV on average (1%), and 0.19 at most. On ten metallic faces two more held layers moved CO's and O's energies by 0.06 eV on average (2%), and by 0.13 at most.", "adsorption_energy_eV": {"r²SCAN+rVV10": -2.17, "rev-vdW-DF2": -1.88, "vdW-DF2": -1.26}, "agreement": "The 3 functionals agree on the sign. They span 0.91 eV, or 42% of r²SCAN+rVV10's value.", "log10_of_the_desorption_rate_per_s": {"about": "Only an estimate, which takes the binding energy for the barrier. Its prefactor of 1e16 per second is assumed, and could be off by two or three powers of ten. Each 0.1 eV of error in the energy is about another, and r²SCAN+rVV10 mostly binds too strongly, so the true rate is probably higher, and may lie outside the range. A reaction may come first.", "150 °C": {"r²SCAN+rVV10": -10, "range_over_the_functionals": [-10, 1]}, "300 °C": {"r²SCAN+rVV10": -3, "range_over_the_functionals": [-3, 5]}}, "in_r²SCAN+rVV10": {"geometry": {"about": "A bond here is a distance within 0.4 Å of the sum of two covalent radii, or 0.3 Å with H.", "binding": "1 of its C is bonded to 1 Mo of the surface; 1 of its O is bonded to 3 Mo of the surface; 1 of its O is bonded to 1 Mo of the surface.", "bonds_to_the_surface": {"adsorbate C (which had bonds to 1 C and 2 O) to surface Mo": {"ang": [2.17], "bond_index_ICOBI": [0.55]}, "adsorbate O (which had bonds to 1 C) to surface Mo": {"ang": [2.15, 2.19, 2.32], "bond_index_ICOBI": [0.35, 0.29, 0.2]}, "adsorbate O (which had bonds to 1 C and 1 H) to surface Mo": {"ang": [2.23], "bond_index_ICOBI": [0.27]}}, "height_of_its_lowest_O_over_the_outermost_Mo_ang": 1.44, "its_most_changed_bonds_free_and_adsorbed_ang": {"C–O": [[1.205, 1.443], [1.357, 1.44]]}, "largest_move_in_the_slab_but_for_H_ang": {"Mo": 0.15}, "shortest_distance_to_its_periodic_images_ang": 6.47}, "parts_of_the_energy_eV": {"straining_the_slab": 0.19, "straining_the_adsorbate": 3.58, "between_its_periodic_images_without_the_slab": 0.01, "joining_the_two_in_those_shapes": -5.95}, "rVV10's_term_within_the_whole_eV": -0.6, "bader_charges_e": {"net_on_the_adsorbate's_atoms": -1.03, "at_its_closest_bonds_before_and_after": {"adsorbate C (which had bonds to 1 C and 2 O)": [1.61, 0.62], "adsorbate O (which had bonds to 1 C and 1 H)": [-1.15, -1.17], "adsorbate O (which had bonds to 1 C)": [-1.23, -1.16], "surface Mo": [-0.07, 0.3]}}, "dipole_of_the_free_adsorbate_debye": 1.76, "work_function_clean_and_covered_eV": [4.74, 3.93], "d_band_centre_of_the_clean_site_from_the_fermi_level_eV": {"Mo": -0.22}, "other_relaxed_structures": [{"binding": "1 of its O is bonded to 2 Mo of the surface.", "closest_bonds": ["adsorbate O (which had bonds to 1 C) to surface Mo, 2.21 Å", "adsorbate O (which had bonds to 1 C) to surface Mo, 2.33 Å"], "energy_from_the_same_zero_eV": -1.47}], "structure": {"about": "In Å, from the slab's nearest atom, with z along the outward normal.", "cell_ang": [[10.891, 0.0, 0.0], [-3.63, 10.268, 0.0], [0.0, 0.0, 28.0]], "adsorbate": ["C -1.21 -1.24 4.39", "C -1.87 -2.23 3.41", "C -3.36 -1.92 3.32", "C -1.68 -3.67 3.90", "C -1.20 -2.12 2.04", "O -1.38 -0.82 1.43", "O 0.22 -2.32 2.15", "H -1.26 -0.22 4.01", "H -0.17 -1.50 4.59", "H -1.73 -1.27 5.35", "H -3.82 -2.03 4.31", "H -3.55 -0.90 2.97", "H -3.86 -2.62 2.64", "H -0.62 -3.94 3.97", "H -2.13 -3.79 4.89", "H -2.16 -4.37 3.21", "H 0.64 -1.59 2.64"], "nearest_atoms_of_the_slab": ["Mo 0.00 0.00 0.00", "Mo -1.88 -2.61 0.04", "Mo -2.83 0.03 0.02", "Mo 0.96 -2.65 0.07", "Mo -4.56 -2.59 -0.02", "Mo -0.95 -5.16 -0.04", "Mo -0.93 -1.30 -2.15", "Mo -5.47 -0.03 -0.03", "Mo -3.67 -5.15 -0.04", "Mo 2.66 0.00 -0.03", "Mo -0.94 2.57 -0.04", "Mo 1.76 -5.15 -0.03"]}}, "as_the_other_functionals_relaxed_it": {"rev-vdW-DF2": {"lattice_longer_by_percent": 0.1, "bond_from_its_C_to_Mo_ang": 2.18}, "vdW-DF2": {"lattice_longer_by_percent": 2.7, "binding": "1 of its C is bonded to 1 Mo of the surface; 1 of its O is bonded to 2 Mo of the surface; 1 of its O is bonded to 1 Mo of the surface.", "bond_from_its_C_to_Mo_ang": 2.28}}, "orbital_levels_from_the_vacuum_eV": {"about": "An empty level within 1.2 eV of the vacuum is left out.", "r²SCAN+rVV10": {"free_adsorbate": {"highest_filled": -6.61}}}, "runs_below": "They are those on the slab with its adsorbate, and any that ran out of memory. The references' had like inputs, and are left out with their warnings. The first steps were stopped after six on purpose, which the DFT code can call a failure.", "run_times": ["relaxations with a learned potential, and not DFT (81 atoms): 29 s on one shared H100.", "search for poses with the learned potential PET-MAD-S 1.6.0 and D3 (81 atoms): 804 s on 16 vCPUs (AMD EPYC).", "r²SCAN+rVV10 first steps from several poses in the DFT code, 3 runs (81 atoms): 1,134 to 2,245 s each on 8 vCPUs (AMD EPYC).", "r²SCAN+rVV10 relaxation, 2 runs (81 atoms): 707 to 1,882 s each on 8 vCPUs (AMD EPYC).", "run in the DFT code that needed more memory, 2 runs: 310 to 604 s each on 8 vCPUs (AMD EPYC).", "r²SCAN+rVV10 single point (81 atoms): 312 s on 16 vCPUs (AMD EPYC).", "r²SCAN+rVV10 single point (81 atoms): 450 s on 8 vCPUs (AMD EPYC).", "rev-vdW-DF2 relaxation (81 atoms): 599 s on 8 vCPUs (AMD EPYC).", "rev-vdW-DF2 single point (81 atoms): 117 s on 8 vCPUs (AMD EPYC).", "vdW-DF2 relaxation (81 atoms): 1,212 s on 8 vCPUs (AMD EPYC).", "vdW-DF2 single point (81 atoms): 84 s on 16 vCPUs (AMD EPYC)."]}